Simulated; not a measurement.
{"formula": "Ba2CuTaS6", "space_group": "P-3m1", "property": "plasma frequency and Fermi velocity", "method": {"name": "r²SCAN", "program": "Our DFT code and BoltzTraP2 26.3.1", "known_error": "In our tests on 28 metals, its plasma frequencies missed the measured ones by 13% in the median and were mostly too high, most of all in the magnets Fe and FeSn, at 1.7 and 2.6 times the measured."}, "notes": ["BoltzTraP2 interpolated the bands from 976 irreducible k-points. The sums over the Fermi surface are at 300 K, without spin–orbit coupling, averaged over magnetic domains. The plasma frequency is Drude's, unscreened. All electrons are taken to have one mean free path λ, which isn't calculated. Correlations that make electrons heavier are left out.", "These are the figures of the magnetic order that is given, and can change much with that order."], "caution": "Some of these results are doubtful; see the notes after them.", "structure": {"cell": {"a": 6.728, "c": 5.801}, "sites": [["Ba", "2d", "1/3", "2/3", 0.2291], ["Cu", "1a", 0, 0, 0], ["Ta", "1b", 0, 0, 0.5], ["S", "6i", 0.1673, 0.8327, 0.7537]], "relaxed_in": "r²SCAN", "starting_structure": "a calculated one from the Alexandria database"}, "values": {"plasma_frequency_eV": 1.38, "rms_fermi_velocity_1e5_m_per_s": 2.39, "resistivity_times_mean_free_path_1e-16_ohm_m2": 66.9, "lowest_plasma_frequency_eV": 0.86, "highest_plasma_frequency_eV": 1.57, "resistivity_times_mean_free_path_along_best_axis_1e-16_ohm_m2": 53.0, "resistivity_times_mean_free_path_along_worst_axis_1e-16_ohm_m2": 141}, "ground_state": {"method": "r²SCAN", "program": "our DFT code", "energy_above_hull_meV_per_atom": 85, "magnetic_order": "antiferromagnetic"}, "repeats": [{"of": "a sum over the Fermi surface", "report": ["Fermi surface at 300 K, on the structure that our DFT code relaxed, by BoltzTraP2 on VASP's bands in r²SCAN without spin–orbit coupling, averaged over magnetic domains.", "The plasma frequency is 1.43 eV in the ab plane and 0.78 along c, with a root mean square of 1.25. The root-mean-square velocity is 2.29 × 10⁵ m/s. On its own k-mesh and at 300 K, this sum has 0.26 states per eV and atom at the Fermi level.", "With one mean free path for all electrons, the resistivity times that path is 61.3 × 10⁻¹⁶ Ω m² in the ab plane and 164 along c, with a harmonic mean of 77.5.", "Each run chooses its own uniform k-mesh, which here has 1,232 points, so part of any difference from another run may be the mesh's."], "run_times": {"this_calculation": ["BoltzTraP2, band interpolation and Boltzmann transport, 3 runs (20 atoms, 14 bands): from 3 s (53 irreducible k-points) to 3 s (360 irreducible k-points) on 4 vCPUs (Intel Xeon), summing to 9 s."]}}], "notes_on_the_results": {"notes": ["The plasma frequency is 1.57 eV in the ab plane and 0.86 along c, with a root mean square of 1.38. On their own k-mesh, these sums have 0.29 states per eV and atom at the Fermi level.", "The resistivity times λ is 53.0 × 10⁻¹⁶ Ω m² in the ab plane and 141 along c, with a harmonic mean of 66.9.", "In this method it has few carriers, whose number rests on a slight overlap of the bands, so these figures are only rough.", "The remaining notes are on the crystal's structure and ground state.", "Only some starts reach its moments, and DFT often gives such a metal moments that the real one lacks, so this one's may not be real.", "Relaxing the crystal in its magnetic order failed or led to another order, so its structure is not its own minimum."]}, "run_times": {"this_property": ["Our DFT code, r²SCAN single point with band energies, 9 runs (20 atoms, 180 k-points, spin-polarised): from 68 s (bands at 53 k-points) to 2.6 min (bands at 326 k-points) on 16 vCPUs, summing to 16 min.", "BoltzTraP2, band interpolation and Boltzmann transport, 4 runs (20 atoms): from 3 s (14 bands, 53 irreducible k-points) to 8 s (16 bands, 976 irreducible k-points) on 4 vCPUs (Intel Xeon), summing to 17 s.", "Together these used 4.2 vCPU-hours."]}}